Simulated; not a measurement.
{"formula": "Cu(C5H3O2N2)Cl·H2O", "space_group": "C2/c", "property": "a calculation that gave no result", "of": {"calculation": "magnetocrystalline anisotropy", "settings": {"functional": "r2SCAN", "self-consistent": false}}, "method": {"name": "magnetocrystalline anisotropy, for the crystal as relaxed in r²SCAN+rVV10", "program": "dft"}, "notes": ["The remaining notes are on the crystal's structure and ground state.", "r²SCAN binds monovalent Cu in oxides too weakly against divalent Cu and the metal, by about 0.1 eV for each Cu atom in our test against measurement. So it makes Cu₂O unstable against CuO and Cu, though the real one is stable. r²SCAN binds monovalent Cu in halides too weakly against divalent Cu and the metal, by 0.3 to 0.5 eV for each Cu atom in our tests against measurement. So it makes the real CuCl, CuBr and CuI unstable, and halides with less Cu too stable.", "Without a U, the gap in r²SCAN+rVV10 of a compound with moments on an open d shell can be several times too narrow.", "r²SCAN+rVV10 can choose the wrong magnetic order, or give one to a crystal that really has none."], "caution": "The crystal's structure or ground state is in some doubt; see the notes after the results.", "structure": {"cell": {"a": 17.973, "b": 6.124, "c": 13.295, "beta": 104.48}, "sites": [["Cu", "8f", 0.1168, 0.0653, 0.1432], ["C", "8f", 0.0838, 0.2027, 0.9203], ["C", "8f", 0.0896, 0.1714, 0.8193], ["C", "8f", 0.1373, 0.1355, 0.4642], ["C", "8f", 0.1395, 0.1718, 0.3619], ["C", "8f", 0.1691, 0.2921, 0.5509], ["O", "8f", 0.1624, 0.2289, 0.64], ["O", "8f", 0.2002, 0.4622, 0.5327], ["O", "8f", 0.2321, 0.2052, 0.1719], ["N", "8f", 0.1087, 0.0494, 0.9919], ["N", "8f", 0.1165, 0.0166, 0.2907], ["H", "8f", 0.0598, 0.35, 0.9444], ["H", "8f", 0.0738, 0.299, 0.7611], ["H", "8f", 0.1609, 0.3241, 0.3385], ["H", "8f", 0.227, 0.3404, 0.131], ["H", "8f", 0.2333, 0.2683, 0.76], ["Cl", "8f", 0.0377, 0.3508, 0.1321]], "relaxed_in": "r²SCAN+rVV10", "starting_structure": "a measured one from the Crystallography Open Database"}, "ground_state": {"method": "r²SCAN+rVV10", "program": "dft", "energy_above_hull_meV_per_atom": 198, "magnetic_order": "antiferromagnetic", "kind_of_order_is_decided_in_this_method": false}, "notes_on_the_results": {"notes": ["The anisotropy is not settled, since the spins' response to spin–orbit coupling comes out unstable. An unstable response may be the method's fault, or the calculated collinear order may be no minimum.", "The remaining notes are on the crystal's structure and ground state.", "Its volume ends 6% smaller than in the measured structure from which it began. The calculation leaves out thermal and zero-point expansion.", "The magnetic order is undecided, since the lowest states are too close to rank with confidence.", "The gap depends on the order: in r²SCAN+rVV10 and on the same k-points, another state, with a net moment of 0.5 μB per formula unit, has a gap that is 0.06 eV narrower."]}, "run_times": {"this_calculation": ["r²SCAN single point with force-theorem magnetic anisotropy, stopped by an error, 3 runs (68 atoms, 16 k-points, spin-polarised): 3.5 to 5.7 min each on 16 vCPUs (AMD EPYC), summing to 13 min."]}}